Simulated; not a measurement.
{"formula": "Sr2SnS4", "space_group": "Cmmm", "property": "relaxed structure and formation energy", "method": {"name": "r²SCAN+rVV10", "program": "dft"}, "notes": ["A learned potential took the relaxation's first steps, and DFT finished it. No distortion of lower symmetry was looked for, except any that an order of spins or orbitals brings, so the crystal may be unstable against one.", "The values with spin–orbit coupling rest on a further run, with no atom moved. All the others leave it out.", "The hull is built from a list of measured and predicted phases of these elements, in the same method. Most of those were relaxed by a learned potential and then loosely by DFT, which in a few left the potential's cell as it was.", "A label such as S1 counts that element's sites, in the structure's order.", "The formation energy is relative to fcc Sr (ferromagnetic in r²SCAN+rVV10, unlike the real metal; the moments lower that metal by about 8 meV per Sr atom), grey Sn and orthorhombic S₈.", "The gap in r²SCAN+rVV10 is typically 20 to 30% too narrow, by our tests."], "values": {"formation_energy_eV_per_atom": -1.585, "energy_above_hull_meV_per_atom": 83, "cohesive_energy_eV_per_atom": 4.39, "band_gap_eV": 1.21, "gap_is_direct": true, "least_direct_gap_eV": 1.21, "density_g_per_cm3": 3.49, "volume_Å3_per_atom": 28.67, "magnetic_order": "none", "formation_energy_with_spin_orbit_eV_per_atom": -1.582, "band_gap_with_spin_orbit_eV": 1.21, "least_direct_gap_with_spin_orbit_eV": 1.21, "dimensions_of_bonding": 3, "is_polar": false, "nearest_neighbours_Å": {"Sn–S": 2.59, "Sr–S": 2.95}, "neighbours": {"Sr": "6 S (4 at 2.95 and 2 at 2.96 Å) [SrS₆ octahedron, angles 77 to 103°]", "Sn": "6 S (2 at 2.59 and 4 at 2.64 Å) [SnS₆ octahedron, angles 83 to 97°]", "S1": "2 Sn at 2.64 Å (97° apart) and 2 Sr at 2.96 Å", "S2": "1 Sn at 2.59 Å and 4 Sr at 2.95 Å"}, "shortest_distances_of_other_pairs_Å": {"Sr–Sr": 3.95, "Sn–Sn": 3.95}, "lowest_mixture_of_other_formulas": [{"formula": "SrSnS3", "space_group": "Pnma", "share_of_atoms": 0.714, "formation_energy_eV_per_atom": -1.339, "structure_is_from": "the Materials Project"}, {"formula": "SrS", "space_group": "Fm-3m", "share_of_atoms": 0.286, "formation_energy_eV_per_atom": -2.489, "structure_is_from": "the Materials Project"}], "energy_above_that_mixture_meV_per_atom": 83}, "measured": ["Measured on Sr2SnS4 (orthorhombic): density 3.76 g/cm³ (calculated from X-ray cell).", "Measured on Sr2SnS4 (orthorhombic): density 3.66 g/cm³ (alternative orthorhombic cell, X-ray density).", "Measured on Sr2SnS4 (Ama2): volume 26.61 Å³/atom (diffraction)."], "structure": {"cell": {"a": 8.663, "b": 11.729, "c": 3.95}, "sites": [["Sr", "4e", 0.25, 0.25, 0], ["Sn", "2c", 0.5, 0, 0.5], ["S", "4g", 0.2971, 0, 0], ["S", "4j", 0, 0.2796, 0.5]], "relaxed_in": "r²SCAN+rVV10", "before_relaxation": {"source": "a calculated one from the Alexandria database", "space_group": "Cmmm", "cell": {"a": 8.755, "b": 11.845, "c": 3.987}, "sites": [["Sr", "4e", 0.25, 0.25, 0], ["Sn", "2c", 0.5, 0, 0.5], ["S", "4g", 0.2976, 0, 0], ["S", "4j", 0, 0.2791, 0.5]]}}, "notes_on_the_results": {"notes": ["Through its 6 S, Sr shares edges with 4 Sr and 4 Sn, and corners with 6 Sr (Sr–S–Sr 164 to 167°). Through its 6 S, Sn shares edges with 8 Sr and 2 Sn.", "Another structure of this formula, a measured one (COD 1536641) in space group Ama2, lies 63 meV per atom below the crystal. That structure has a formation energy of −1.648 eV per atom and 26.7 Å³ per atom, and is listed with 14 atoms in its primitive cell. On its own mesh of k-points, that structure's gap is 3.0 eV in r²SCAN+rVV10.", "No moments survive from a start with parallel spins.", "The band gap is direct, at Γ."], "on_the_method": {"known_error": "On compounds with a large volume per atom in our tests, it missed measured formation enthalpies by 0.06 eV per atom and volumes by 1.7% on average. Its competing phases and elements may have used any of our builds. Put on one zero, their energies agreed within 0.13 meV per atom in nine of ten, but about one magnetic run in fifty ended in another state."}}, "run_times": {"relaxation_and_ground_state": ["The learned potential PET-MAD, first guess at the structure, which DFT may not use (7 atoms): 10 s on 4 vCPUs (AMD EPYC).", "r²SCAN+rVV10 single point, 3 runs (7 atoms): from 9 s (32 k-points) to 15 s (224 k-points) on 4 vCPUs (Intel Xeon), summing to 36 s.", "r²SCAN+rVV10 relaxation (7 atoms, 54 k-points, 5 steps): 19 s on 4 vCPUs (Intel Xeon).", "r²SCAN+rVV10 single point with band energies, 2 runs (7 atoms, 54 k-points): 10 s (bands at 4 k-points) and 20 s (bands at 72 k-points) on 4 vCPUs (Intel Xeon).", "r²SCAN+rVV10+SOC single point with band energies (7 atoms, 32 k-points, bands at 9 k-points): 26 s on 4 vCPUs (Intel Xeon).", "Together these used 8.1 vCPU-minutes."]}}